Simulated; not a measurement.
{"formula": "La2AgP2O", "space_group": "C2/m", "property": "point defect", "of": {"defect": "F on O's site"}, "method": {"name": "HSE06 supercell at one k-point, with the atoms held where r²SCAN left them after a search in PBEsol, and corrected for its size", "program": "VASP 6.6.1, with our DFT code for the band gap and the permittivities, and pydefect 0.10.1 for the correction"}, "notes": ["Only the nearest neighbours are listed, so longer bonds may be left out.", "A shallow level's depth isn't the hybrid's own, since the model takes its mass and permittivity from the study in r²SCAN.", "The remaining notes are on the crystal's structure and ground state.", "r²SCAN puts Cu's and Ag's filled d levels too high, so such a compound's gap is typically 0.6 to 1.1 eV too narrow, and can close."], "caution": "Some of these results are doubtful; see the notes after them.", "structure": {"cell": {"a": 15.312, "b": 4.34, "c": 10.157, "beta": 131.01}, "sites": [["La", "4i", 0.1339, 0, 0.3119], ["La", "4i", 0.1726, 0, 0.7307], ["Ag", "4i", 0.4109, 0, 0.1223], ["P", "4i", 0.1517, 0, 0.0312], ["P", "4i", 0.454, 0, 0.55], ["O", "4i", 0.278, 0, 0.6286]], "relaxed_in": "r²SCAN", "starting_structure": "a calculated one, made by putting other elements into a structure from the Materials Project or the Crystallography Open Database and relaxing it with the learned potential PET-OMat"}, "values": {"host_band_gap_eV": 0.58, "stable_charges": [1, 0], "further_charges_may_be_stable": true, "transition_levels": [{"charges": "+1/0", "above_valence_band_eV": 0.58, "below_conduction_band_eV": 0.0, "kind": "shallow donor"}]}, "ground_state": {"method": "r²SCAN", "program": "our DFT code", "energy_above_hull_meV_per_atom": 6, "magnetic_order": "none"}, "notes_on_the_results": {"notes": ["Charges from +1 to −1 were calculated, in a supercell of 48 atoms whose images lie 10.0 Å apart. There, at one mean-value k-point, away from Γ, VASP relaxed ten defect structures with PBEsol, and then, with r²SCAN, the best at each charge that the defect held. A relaxation stops, often at its first step in the second functional, once it is predicted to gain under 4 meV more in the first or 8 meV in the second, and that gain is counted. One that runs out of steps may have up to 50 meV left. The size correction (after Kumagai and Oba) uses a static permittivity of 23 to 30 by axis, from our DFT code's perturbation theory with r²SCAN. That functional gives this crystal a direct gap of only 0.41 eV, so the permittivity is a rough one, from a coarse k-mesh that avoids the points of high symmetry.", "VASP then ran HSE06 on two of the defect's structures and on the perfect cell, with the atoms held. Those are the states that were stable in r²SCAN or might become so, and the hybrid hasn't tested any other charge. The valence-band top is the perfect cell's highest level, moved by r²SCAN's step from its k-point to the true top, and the gap of 0.6 eV is HSE06's by our DFT code.", "As the Fermi level rises through the gap, the defect's charge goes from +1 to 0. (+1/0) is shallow: no deeper state of its electron was found, and a hydrogen-like model with a calculated band mass of 0.41 free-electron masses binds it by under 0.01 eV. No negative state was found to be stable in the gap.", "Counting from the valence-band top, the study from r²SCAN's energies, in the same gap, has (+1/0) shallow, under 0.01 eV from the conduction-band bottom by a hydrogen-like model.", "At a charge of +1, it has 4 La at 2.53 to 2.59 Å and 2 O at 3.04 Å, where O had 4 La at 2.42 Å and 2 O at 3.05 Å.", "In HSE06 some of the charge is in a band at a charge of 0, so that state is left out.", "Much of the conduction-band bottom lies on La, whose 4f levels r²SCAN misplaces, so the defect's levels are less sure than usual. At a charge of −1 the extra electrons spread widely from each of the search's usual starting structures that settled in PBEsol, whose conduction band lies too low. So four distorted starting structures were relaxed again at a k-point where that band lies 0.07 eV higher. None gave a settled structure with those electrons localised in the gap. A DX centre isn't ruled out.", "These further numbers aren't settled. A state at a charge of 0 isn't counted, since some of the charge is in a band. If it is counted, then by HSE06's own states, at +1 and 0, (+1/0) lies 0.25 eV inside the conduction band. The energy of so spread an electron depends on the cell. At its one k-point, the perfect crystal's lowest empty level lies 0.51 eV above the conduction-band bottom, and the electron gains up to 0.13 eV by exchange with itself."], "on_the_method": {"known_error": "Twenty donors' levels were 0.13 eV from measured ones on average, but the eight deeper than 0.1 eV were 0.3 off and the worst 1.2."}}, "run_times": {"this_property": ["Our DFT code, r²SCAN single point (12 atoms, 40 k-points): 7 s on 4 vCPUs (Intel Xeon).", "Our DFT code, HSE06 single point with band energies (12 atoms, 72 k-points, bands at 3 k-points): 4.6 min on 16 vCPUs (Intel Xeon).", "Our DFT code, HSE06 single point (12 atoms, 72 k-points): 2.4 min on 16 vCPUs (Intel Xeon).", "Our DFT code, r²SCAN single point with band energies (12 atoms, 81 k-points, bands at 4 k-points): 13 s on 4 vCPUs (Intel Xeon).", "Our DFT code, r²SCAN DFPT permittivity and Born charges with their ground state (12 atoms, 45 k-points): 2.1 min on 16 vCPUs (Intel Xeon).", "Our DFT code, r²SCAN DFPT Γ-point phonons with their ground state (12 atoms, 45 k-points): 9.3 min on 16 vCPUs (Intel Xeon).", "pydefect, finite-size charge corrections, 12 runs: 2 to 3 s each on 4 vCPUs, summing to 28 s.", "Its runs, timed or not, include those on the perfect crystal, and the semilocal search for the defect's structures."]}}